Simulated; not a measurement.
{"formula": "Ag2Te", "space_group": "P2_1/c", "property": "a calculation that gave no result", "of": "the electronic and static permittivities, Born charges and optical vibrations at Γ", "method": {"name": "the dielectric response, starting from the crystal as relaxed in r²SCAN0", "program": "our DFT code", "in_general": "Perturbation theory gives the electronic permittivity and, except in most magnets, the Born charges. Where it can't take the ground state's functional, another stands in. Harmonic vibrations give the ions' part. Against measurements, r²SCAN's electronic permittivity was typically 5% off (HSE06's 2%), at worst 31% high or 66% low, and the top frequency 3%. Across 120 crystals, r²SCAN's static permittivity was typically 4% off below 20, and 21% above. Our DFT code gives the electrons' response and force constants. A repeat uses VASP. Our own scripts take slopes where runs give only forces or Berry phases, impose symmetry and sum rules, find the modes, and apply Gonze and Lee's formulas."}, "notes": ["Its times may leave out other runs that it had begun."], "structure": {"cell": {"a": 8.048, "b": 4.498, "c": 9.037, "beta": 121.74}, "sites": [["Ag", "4e", 0.0282, 0.1279, 0.1557], ["Ag", "4e", 0.339, 0.6475, 0.3452], ["Te", "4e", 0.2681, 0.154, 0.5259]], "relaxed_in": "r²SCAN0", "starting_structure": "a measured one from the Crystallography Open Database"}, "notes_on_the_results": {"notes": ["The electrons, or their response, did not reach self-consistency."]}, "run_times": {"this_calculation": ["Our DFT code, r²SCAN0 DFPT Γ-point phonons with their ground state, stopped by an error, 2 runs (12 atoms, 12 k-points): 2.8 to 3.6 min each on 16 vCPUs."]}}